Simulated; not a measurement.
{"formula": "Na2FeRhO4", "space_group": "P2/m", "property": "band gap", "method": {"name": "HSE06, without phonons or spin–orbit coupling", "program": "dft", "known_error": "In our tests on 44 magnetic insulators of 3d metals, HSE06 missed the measured gap, mostly an edge of absorption, by 0.7 eV on average, and was usually too wide."}, "notes": ["Whether the gap is direct is judged in the zone of the magnetic cell, which is twice as large as the crystal's primitive cell and folds its bands.", "The remaining notes are on the crystal's structure and ground state.", "r²SCAN+U can choose the wrong magnetic order, or give one to a crystal that really has none."], "structure": {"cell": {"a": 5.263, "b": 3.068, "c": 5.566, "beta": 108.58}, "sites": [["Na", "1a", 0, 0, 0], ["Na", "1e", 0.5, 0.5, 0], ["Fe", "1f", 0, 0.5, 0.5], ["Rh", "1g", 0.5, 0, 0.5], ["O", "2m", 0.2312, 0, 0.7057], ["O", "2n", 0.2634, 0.5, 0.2973]], "relaxed_in": "r²SCAN+U (U = 2.5 eV on Fe)", "starting_structure": "a calculated one from the Alexandria database"}, "values": {"band_gap_eV": 2.33, "gap_type": "direct", "least_direct_gap_eV": 2.33, "sizes_of_the_largest_moments_within_atomic_spheres_μB": {"Fe": 4.06, "O": 0.21}}, "ground_state": {"method": "r²SCAN+U", "program": "dft", "energy_above_hull_meV_per_atom": 0, "band_gap_eV": 1.16, "magnetic_order": "antiferromagnetic"}, "run_times": {"this_property": ["HSE06 single point with band energies (16 atoms, 40 k-points, bands at 4 k-points, spin-polarised): 46 s on 16 vCPUs (Intel Xeon)."]}}